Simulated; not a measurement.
{"formula": "CrZrVO6", "space_group": "P4_2nm", "property": "band gap and magnetic moments under pressure", "method": {"name": "r²SCAN+U (U = 1 eV on Cr and 1 eV on V), from cells of slightly less and more volume with the shape and atoms relaxed, at 0 K", "program": "dft", "known_error": "In our tests of r²SCAN on nine mostly stiff crystals without moments, the gap's dE/d ln V was on average 1.0 eV from the measured one and its dE/dP 7 meV per GPa, though a soft crystal's error per GPa can be many times that, and those tests say nothing of a magnet's slopes."}, "notes": ["The remaining notes are on the crystal's structure and ground state.", "In our tests on oxides, the gap in r²SCAN with a U missed measured ones by 0.5 eV on average, and was about as often too wide as too narrow.", "r²SCAN+U can choose the wrong magnetic order, or give one to a crystal that really has none."], "caution": "Some of these results are doubtful; see the notes after them.", "structure": {"cell": {"a": 4.633, "c": 9.026}, "sites": [["Cr", "2a", 0, 0, 0], ["Zr", "2a", 0, 0, 0.3293], ["V", "2a", 0, 0, 0.6629], ["O", "4c", 0.1824, 0.1824, 0.8293], ["O", "4c", 0.1965, 0.1965, 0.5198], ["O", "4c", 0.2086, 0.2086, 0.1618]], "relaxed_in": "r²SCAN+U (U = 1 eV on Cr and 1 eV on V)", "starting_structure": "a calculated one from the Alexandria database"}, "values": {"gap_slope_with_pressure_meV_per_GPa": -17.7, "gap_slope_with_log_volume_eV": 3.79, "least_direct_gap_slope_with_log_volume_eV": 3.6, "log_moment_slope_with_log_volume": 0.18, "hydrostatic_bulk_modulus_GPa": 214}, "ground_state": {"method": "r²SCAN+U", "program": "dft", "energy_above_hull_meV_per_atom": 104, "band_gap_eV": 0.91, "magnetic_order": "ferromagnetic"}, "notes_on_the_results": {"notes": ["With 2% less and more volume (steps of 0.02 in ln V), and the shape and atoms relaxed, in the same magnetic order, the pressure changes by +4.50 and −4.04 GPa, which is a bulk modulus of 214 GPa. Each 1% of volume changes a by 0.40% and c by 0.21%.", "The r²SCAN+U gap changes by −75 meV when squeezed and by +77 meV when stretched, so dE/d ln V is 3.79 eV and dE/dP is −17.7 meV per GPa.", "The least direct gap changes by −71 meV when squeezed and by +73 meV when stretched, so its dE/d ln V is 3.60 eV and its dE/dP is −16.8 meV per GPa.", "The integral of the spin density's size, which is 0.37 μB per atom, changes by −0.36% when squeezed and by +0.37% when stretched, so d ln m/d ln V is 0.18. The net moment doesn't change.", "Its elastic constants didn't settle whether the structure is mechanically stable, and these results are for it with its symmetry kept."]}, "run_times": {"this_property": ["r²SCAN+U relaxation in a fixed cell, 5 runs (18 atoms, 192 k-points, spin-polarised): from 26 s (2 steps) to 64 s (6 steps) on 16 vCPUs (Intel Xeon), summing to 4.1 min.", "r²SCAN+U single point with band energies, 3 runs (18 atoms, 192 k-points, spin-polarised): from 10 s to 31 s (both of those: bands at 33 k-points) on 16 vCPUs, summing to 63 s.", "Together these used 82 vCPU-minutes."]}}